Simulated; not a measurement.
{"formula": "PaVCl6", "space_group": "C2/m", "property": "magnetic ordering temperature, exchange couplings and magnons", "method": {"name": "r²SCAN+U+rVV10 (U = 1 eV on V) fit to collinear orders' energies, with a classical Monte Carlo", "program": "The DFT code and UppASD 6.0.2", "known_error": "On oxides and fluorides with a U it was mostly too low, and came within a quarter of the measured ordering temperature for 7 of 9 in our first test but only 1 of 11 in a second, where it gave 0.1 to 2 times the measured one, and it was far too high for a ferromagnetic iodide."}, "notes": ["These values belong to the calculated collinear order, which may well not be the real one, and another order would have others.", "The Curie–Weiss temperature is much rougher than an ordering temperature, and can have the wrong sign where couplings compete.", "With a U the couplings and magnons may still be too strong. Classical spins order too low, which can hide that in the temperature.", "The remaining notes are on the crystal's structure and ground state.", "Few compounds of Pa have been made, so a missing competing phase is likelier than usual.", "A partly filled 5f shell has several states in r²SCAN, and a calculation can end in one that is up to 0.1 eV per atom above the lowest, with another gap and another ranking of the magnetic orders.", "r²SCAN puts the filled 5f levels of protactinium too high and the empty ones too low, so the real gap may be much wider than r²SCAN's, as it was by 1.5 to 2 eV in our tests of three dioxides.", "With spin–orbit coupling a gap in r²SCAN+U+rVV10 is usually too narrow, so it needn't be nearer the real one than the gap without.", "r²SCAN+U+rVV10 can choose the wrong magnetic order, or give one to a crystal that really has none."], "caution": "Some of these results are doubtful; see the notes after them.", "structure": {"cell": {"a": 6.359, "b": 10.951, "c": 6.346, "beta": 107.53}, "sites": [["Pa", "2a", 0, 0, 0], ["V", "2d", 0, 0.5, 0.5], ["Cl", "4i", 0.2536, 0, 0.7395], ["Cl", "8j", 0.2313, 0.3391, 0.7372]], "relaxed_in": "r²SCAN+U+rVV10 (U = 1 eV on V)", "starting_structure": "a calculated one from the Alexandria database"}, "values": {"curie_temperature_K": null}, "ground_state": {"method": "r²SCAN+U+rVV10", "program": "dft", "energy_above_hull_meV_per_atom": 47, "magnetic_order": "ferromagnetic", "kind_of_order_is_decided_in_this_method": false}, "notes_on_the_results": {"notes": ["Because of the f moments of Pa, none of the figures below is given as a value.", "The couplings are from the energies of collinear orders, with the relaxed crystal held. 23 runs were made, in cells of up to 32 atoms, of which 1 is left out, for moments that changed their sizes or directions. The k-meshes have 16 to 45 points.", "They are fitted to E = −Σ J e·e over pairs of unit vectors, so a positive J favours parallel spins. There are 11 couplings, out to 7.5 Å, which take in those of longer bonds. Of the couplings, 3 are too small to tell from none, and taken as none. The fit misses the energies by 0.01 meV per spin, where those energies span 9.2 meV per spin. The spins are Pa 1.0 and V 3.0 μB, by the orders' net moments. Spin–orbit coupling is left out, and the functional describes the f moments of Pa badly, so what follows may be far from the truth.", "The chief couplings in meV, each with the first atom's number of such neighbours: Pa–V +4.00 (2 at 3.76 Å), +0.59 (2 at 5.12 Å); Pa–Pa +0.01 (4 at 6.33 Å), −0.03 (2 at 7.51 Å); V–V −0.27 (2 at 6.34 Å), −0.26 (2 at 6.34 Å), −0.03 (4 at 6.34 Å), +0.11 (2 at 7.51 Å).", "All of one atom's couplings add up to: Pa +9.17, V +8.24 meV.", "Cooled in UppASD, the model ends in another collinear order, 0.03 meV per spin below this order. That gain is 0.7% of the cooled state's energy. In that state the Pa–Pa pairs at 6.33 Å that are parallel in this order have a mean cosine of −1.00, and the V–V pairs at 6.34 Å that are parallel in this order have a mean cosine of 0.00.", "In a classical Monte Carlo (UppASD) the cooled state orders at 10 K, against 34 K in mean field. That state isn't the collinear order that was calculated. In one direction its order has next to no stiffness, since its layers or chains are hardly coupled or since couplings cancel, and a lone layer or chain of such spins never quite orders. So the Monte Carlo's figure is only an estimate: the temperature at which the order spreads across the finite sample that was simulated, or across one of its layers. Whether and where the real crystal orders would depend on its anisotropy and on quantum fluctuations, which are left out. The Curie–Weiss temperature is +18 K for these classical spins.", "With the same couplings, quantum spins that all had one S would have mean-field and Curie–Weiss temperatures (S + 1)/S times as large as these classical ones. But the model's moments differ in size, and if the real spins do too, no such factor holds.", "The remaining notes are on the crystal's structure and ground state.", "The ground state's moments on protactinium are the spins alone, without the orbital moments that spin–orbit coupling brings. The real moments on protactinium, and their order, may be quite different, or they may vanish.", "The magnetic order is undecided, since the lowest states are too close to rank with confidence."]}, "run_times": {"this_property": ["r²SCAN+U+rVV10 single point, 2 runs (8 atoms, 45 k-points, spin-polarised): 54 to 64 s each on 4 vCPUs (Intel Xeon).", "r²SCAN+U+rVV10 single point, 21 runs (spin-polarised): from 13 s (16 atoms, 36 k-points) to 2.5 min (32 atoms, 18 k-points) on 16 vCPUs, summing to 18 min.", "UppASD, classical Heisenberg Monte Carlo temperature scan with the model's ground state (2 spins and 12 couplings per cell, supercells of some thousands of spins): 31 s on 16 vCPUs (AMD EPYC).", "Together these used 5.0 vCPU-hours."]}}